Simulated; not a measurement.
{"series": "MoOI2* → MoOI* + I* on Mo(110)", "what_changes": "the layer that covers the face", "about": "These values are gathered from the members' own records, and the series may have further members that aren't given here. A pair of members is compared in the methods that have both. The methods disagree on it if two put it in opposite orders, each by more than any stated margin, and it's otherwise too close to tell if one is within that margin. Signs are counted likewise. A percentage is null where the mean size is within the margin. Agreement between methods doesn't show that they're right.", "quantities": [{"quantity": "the top above the reactants, in eV", "methods_and_checks": ["Plane-wave PAW DFT. rev-vdW-DF2 made the structures and vibrations, from starts that learned potentials proposed, and r²SCAN+rVV10, optB88-vdW and RPBE are single points on those structures. optB88-vdW is close kin to rev-vdW-DF2, so their agreement shows little. RPBE has no dispersion, so it binds large fragments too weakly, to the slab and to each other. A star marks what is adsorbed. Energies are electronic, with no zero-point energy unless they say so. PET-MAD ran with D3 dispersion. A covered cell keeps its whole layer, and no barrier to getting through that is counted. Against 15 barriers of small molecules on Ru, Rh, Ir and NiAl, derived from measurements (three are those of functionals that match molecular beams, one of them RPBE), the mean absolute error was 0.41 eV (46% of the mean size) in rev-vdW-DF2, 0.50 (55%) in r²SCAN+rVV10, 0.35 (39%) in optB88-vdW and 0.16 (18%) in RPBE. On average rev-vdW-DF2 put the 7 from the gas 0.56 eV (77%) too low, the 5 splittings on the surface 0.29 eV (31%) too low and the 3 recombinations 0.28 eV (22%) too high. In rev-vdW-DF2, 29 differences between them of over 0.2 eV (0.87 on average) were 58% off, and 86% had the right sign. So rev-vdW-DF2 missed our pass mark (0.2 eV and 25%, with differences under 50% off and 85% right in sign). RPBE met it. Trends between faces are barely tested. No measured case had a halogen, a precursor or a large ligand, or was on Mo or a silicide. That check is of clean faces. Among spectators only two values were checked, water's binding among O on Ru and CO's barrier to burning among O on Rh (with 0.44 of a layer, against the measured 0.5), and the mean absolute error was 0.18 eV (20% of the mean size) in rev-vdW-DF2, 0.33 (37%) in r²SCAN+rVV10, 0.18 (21%) in optB88-vdW and 0.27 (30%) in RPBE. These are too few for a pass."], "members": [{"member": "none", "rev-vdW-DF2": 0.02, "r²SCAN+rVV10": 0.04, "optB88-vdW": -0.01, "RPBE": -0.02}, {"member": "O*, 12 in the cell, or 10.7 a nm²", "note": "On the lowest proposed path DFT found no saddle, and its products relaxed straight back to the reactants. The path may rise further, so the barrier is a lower bound for it. Its own record lists doubts. ", "rev-vdW-DF2": 1.91, "r²SCAN+rVV10": 2.01, "optB88-vdW": 1.88, "RPBE": 2.04}], "agreement": {"margin": 0.05, "all methods but RPBE": {"on_each_member's_sign": {"agree": 1, "disagree": 0, "too_close_to_tell": 1}, "on_each_pair's_order": {"agree": 1, "disagree": 0}}, "all methods": {"on_each_member's_sign": {"agree": 1, "disagree": 0, "too_close_to_tell": 1}, "on_each_pair's_order": {"agree": 1, "disagree": 0}}, "r²SCAN+rVV10 against rev-vdW-DF2": {"on_each_member's_sign": {"agree": 1, "disagree": 0, "too_close_to_tell": 1}, "on_each_pair's_order": {"agree": 1, "disagree": 0}, "mean_difference": 0.06, "mean_absolute_difference_as_percent_of_the_mean_size": 6.2, "mean_absolute_difference_in_changes_between_members_as_percent_of_their_mean_size": 4.2}, "optB88-vdW against rev-vdW-DF2": {"on_each_member's_sign": {"agree": 1, "disagree": 0, "too_close_to_tell": 1}, "on_each_pair's_order": {"agree": 1, "disagree": 0}, "mean_difference": -0.03, "mean_absolute_difference_as_percent_of_the_mean_size": 3.1, "mean_absolute_difference_in_changes_between_members_as_percent_of_their_mean_size": 0.0}, "RPBE against rev-vdW-DF2": {"on_each_member's_sign": {"agree": 1, "disagree": 0, "too_close_to_tell": 1}, "on_each_pair's_order": {"agree": 1, "disagree": 0}, "mean_difference": 0.045, "mean_absolute_difference_as_percent_of_the_mean_size": 8.8, "mean_absolute_difference_in_changes_between_members_as_percent_of_their_mean_size": 9.0}}}]}